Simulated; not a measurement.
{"formula": "Nb12Ga3Si", "space_group": "Pmmm", "property": "optical response and colour of a metal", "method": {"name": "r²SCAN", "program": "dft", "known_error": "In our tests on 21 metals, its reflectance near 633 nm missed the measured one by 4 percentage points in the median, but by 19 to 28 in copper, TiN and AuAl₂, and in an earlier test by 38 in VN."}, "notes": ["The spectrum is that of independent particles, without local fields or spin–orbit coupling. The free electrons' damping isn't calculated, but taken as 0.1 eV. The transitions between bands are smeared by 0.1 eV, and their lifetimes, which would smooth peaks and dips, are left out.", "A reflectance is a flat surface's at normal incidence, and the colour is that of its mirror reflection in daylight. They and ε are means over polarisations. The film is free-standing and has that mean ε, and the sunlight is AM1.5G. The sphere is far smaller than the wavelength, and a value for a range is a mean over photon energy. The dip is the lowest clear local minimum from 390 to 750 nm, and its place is only rough.", "The lowest plasmon is taken as the first energy at which ε₁ rises through zero with an ε₂ under 2, or under 5 if that zero is sharp. The strongest peak of energy loss can lie far higher. Over 8 eV ε₁ often grazes zero, so the plasmon can be many eV wide, and another zero could have counted. Its energy hasn't been tested against measurement."], "values": {"unscreened_plasma_energy_of_free_electrons_eV": 3.56, "polarisation_of_plasmon_and_onset": "none, as they are those of the mean ε", "lowest_plasmon_eV": 19.55, "interband_onset_eV": null, "reflectance_percent": {"450 nm": 53, "550 nm": 58, "633 nm": 57, "650 nm": 57}, "permittivity_at_633_nm": {"ε1": 1.4, "ε2": 27}, "dip_in_reflectance": {"wavelength_nm": 460, "reflectance_percent": 52}, "interband_ε2": {"0.5 eV": 117, "0.75 eV": 56, "1 eV": 32, "1.25 eV": 33, "1.5 eV": 31, "2 eV": 27, "3 eV": 23, "5 eV": 10}, "colour_CIELAB": {"L*": 80, "a*": 0, "b*": 4, "C*": 4}, "sunlight_absorbed_by_an_opaque_piece_percent": 37, "daylight_through_a_10_nm_film_percent": 18, "width_of_hyperbolic_range_eV": 0.0, "absorption_of_a_small_sphere_in_water_um2_per_um3": {"400 to 700 nm": 11, "700 to 1350 nm": 4.6}, "mean_interband_ε2_from_800_to_2500_nm": 47}, "structure": {"cell": {"a": 5.144, "b": 5.142, "c": 10.304}, "sites": [["Nb", "2i", 0.2488, 0, 0], ["Nb", "2j", 0.2558, 0, 0.5], ["Nb", "2r", 0, 0.5, 0.124], ["Nb", "2r", 0, 0.5, 0.3778], ["Nb", "4v", 0.5, 0.2537, 0.2544], ["Ga", "1f", 0.5, 0.5, 0], ["Ga", "2q", 0, 0, 0.2502], ["Si", "1h", 0.5, 0.5, 0.5]], "relaxed_in": "r²SCAN", "starting_structure": "a guess, made by putting other elements into a known structure and scaling its cell"}, "ground_state": {"method": "r²SCAN", "program": "dft", "energy_above_hull_meV_per_atom": 63, "magnetic_order": "none"}, "notes_on_the_results": {"notes": ["The free electrons' plasma energy is 3.56 eV (3.6 along a, 3.5 along b and 3.5 along c). The mean ε₁ first rises through zero at 1.79 eV, but with an ε₂ of 24 that is too damped to count as a plasmon. The lowest zero that is sharp, or has little loss, is the plasmon at 19.55 eV.", "The mean ε₂ of the transitions between bands is already over 1 at 0.3 eV, the lowest energy that is looked at, so no onset is given. A clear window, in which it stays under 1 just above the plasmon, is looked for only where the plasmon lies under 5 eV.", "The absorption of a small sphere of it in water has no strong, clear peak between 0.5 and 5 eV, but rises to 54 μm² per μm³ by 5 eV. The sphere's plasmon needs ε₁ near −3.5 and a small ε₂.", "From 2.95 eV to 3.05 eV, ε₁ is negative for one polarisation and positive for another. But to count as hyperbolic it has to be larger in size than ε₂ in both, and no such range is 0.05 eV wide. Within that stretch it comes nearest at 3.00 eV, where ε is −0.86 + 23i along a, −0.82 + 22i along b and 0.84 + 23i along c."]}, "run_times": {"this_property": ["r²SCAN single point with independent-particle optics (16 atoms, 216 k-points, 244 bands, k·p interpolation between the k-points): 3.3 min on 4 vCPUs (AMD EPYC)."]}}